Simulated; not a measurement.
{"formula": "(NH4)2SnCl6", "space_group": "Fm-3m", "property": "orbital make-up of the electronic states", "method": {"name": "r²SCAN+rVV10, with Löwdin's projections of the states", "program": "our DFT code", "known_error": "In our tests on 61 crystals, our DFT code and VASP agreed within 0.05 eV on a centre and 1 point on a share nine times in ten, but another choice of orbitals often changes a share by 10 to 60% of itself, and typically moves a centre by 0.1 eV, or by 0.3 for an early metal's d and 0.7 for a metal's p."}, "notes": ["Our DFT code projects the states on free atoms' orbitals, made orthogonal by Löwdin's method, and our own script averages over energy, so counts and shares are approximate.", "A shell's centre is the mean energy of the middle 80% of its filled states, over all its element's atoms, and its marks are the means around their 10% and 90% points. Its count includes its share of the bonds, so a formally empty shell has one too.", "What a shell has below the lowest energy that is counted, as in the 2s bands of N, O and F, is left out, so its count can be short.", "Energies are from the valence-band top, and states are counted down to −12 eV, or −17 for Sn 5s. A shell may have gaps between its marks, so its centre is a mean and needn't be a level. Weight in a distant band can pull a mark far out, and the centre too.", "The shares of the highest filled and the lowest empty state are means over any states that are degenerate with them. Those within 0.3 eV can differ, since a flatter band nearby can outweigh that state.", "The rest of the states lies in shells that aren't named, such as most elements' outer s, or in no orbital, as between the atoms.", "These states are calculated without spin–orbit coupling, which would split Sn 5p.", "The remaining notes are on the crystal's structure and ground state.", "In a crystal of molecules, the gap in r²SCAN+rVV10 was typically 35 to 45% narrower than by G₀W₀ in our tests."], "caution": "The crystal's structure or ground state is in some doubt; see the notes after the results.", "values": {"filled_shells": {"N 2p": {"electrons_per_atom": 4.2, "centre_eV": -7.52, "lower_mark_eV": -7.6, "upper_mark_eV": -7.5}, "H 1s": {"electrons_per_atom": 0.4, "centre_eV": -7.52, "lower_mark_eV": -7.6, "upper_mark_eV": -6.9}, "Sn 5s": {"electrons_per_atom": 1.1, "centre_eV": -7.89, "lower_mark_eV": -14.6, "upper_mark_eV": -5.9}, "Sn 5p": {"electrons_per_atom": 1.1, "centre_eV": -3.12, "lower_mark_eV": -3.5, "upper_mark_eV": -2.6}, "Cl 3p": {"electrons_per_atom": 5.5, "centre_eV": -1.31, "lower_mark_eV": -3.3, "upper_mark_eV": -0.4}}, "shares_within_0.3_eV_of_the_valence_band_top_percent": {"Cl 3p": 99}, "shares_within_0.3_eV_of_the_conduction_band_bottom_percent": {"Cl 3p": 45, "Sn 5s": 45, "the rest": 10}, "shares_of_the_highest_filled_state_percent": {"Cl 3p": 100}, "shares_of_the_lowest_empty_state_percent": {"Sn 5s": 46, "Cl 3p": 44, "the rest": 10}}, "structure": {"cell": {"a": 9.921}, "sites": [["N", "8c", 0.25, 0.25, 0.25], ["H", "32f", 0.3097, 0.3097, 0.3097], ["Sn", "4a", 0, 0, 0], ["Cl", "24e", 0.2462, 0, 0]], "relaxed_in": "r²SCAN+rVV10", "starting_structure": "a measured one from the Crystallography Open Database"}, "ground_state": {"method": "r²SCAN+rVV10", "program": "our DFT code", "energy_above_hull_meV_per_atom": 0, "magnetic_order": "none"}, "notes_on_the_results": {"notes": ["The remaining notes are on the crystal's structure and ground state.", "Learned potentials relaxed some other structures of this formula and put them higher, and DFT didn't calculate them, so one may still be lower."]}, "run_times": {"this_property": ["Our DFT code, r²SCAN+rVV10 single point with density of states (17 atoms, 5×5×5 k-mesh, 10×10×10 k-mesh for the density of states): 11 s on 16 vCPUs (AMD EPYC)."]}}